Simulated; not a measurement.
{"formula": "Sc4Zr", "space_group": "I4/m", "property": "magnetic ground state among collinear orders", "method": {"name": "r²SCAN", "program": "dft", "known_error": "On metals with no moment on V to Ni or in an f shell in our tests, it told rightly whether a magnet has a net moment or is an antiferromagnet in 4 of 7, gave moments to 7 of 18 that have no magnetic order, and made weak magnets' moments several times too large. Its competing phases and elements may have used any of our builds. Put on one zero, their energies agreed within 0.13 meV per atom in nine of ten, but about one magnetic run in fifty ended in another state."}, "notes": ["The moments are spins alone, and a site's is that within a sphere whose radius is about 0.4 of its atom's shortest bond.", "The polarisation is averaged over about 0.1 eV."], "caution": "Some of these results are doubtful; see the notes after them.", "structure": {"cell": {"a": 7.298, "c": 4.593}, "sites": [["Sc", "8h", 0.2059, 0.3979, 0], ["Zr", "2a", 0, 0, 0]], "relaxed_in": "r²SCAN", "starting_structure": "a calculated one from the Alexandria database"}, "values": {"magnetic_order": "ferrimagnetic", "kind_of_order_is_decided_in_this_method": false, "net_moment_μB_per_formula_unit": 0.11, "magnetisation_T": 0.011, "site_moments_μB": {"Sc": 0.11, "Zr": -0.38}, "spin_polarisation_at_fermi_level_percent": 35, "list_of_orders": [{"order": "parallel spins on Zr", "energy_meV_per_magnetic_atom": 0}, {"order": "no moments", "energy_meV_per_magnetic_atom": 4.6}]}, "ground_state": {"method": "r²SCAN", "program": "dft", "energy_above_hull_meV_per_atom": 75}, "notes_on_the_results": {"notes": ["By their coarse meshes of k-points, the list's energies can be several meV off.", "The magnetic order is undecided, since the lowest states are too close to rank with confidence. The values are for one of them. The largest moments, on Zr, are outweighed by an opposed spin that is spread over the other atoms and between them. DFT often gives a metal weak moments that the real one lacks, so this one's may not be real.", "This is the lowest state found from five collinear starts. The list's distances and energies, per Zr, are from rougher runs with fewer k-points, on the structure relaxed from parallel spins. With the two compared states relaxed and with the full k-points, the best other state whose large spins aren't parallel lies 2.0 meV per Zr higher."]}}